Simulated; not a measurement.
{"formula": "Sc3MoO7", "space_group": "C222_1", "property": "vacancy", "of": {"defect": "Sc vacancy", "charge": 0}, "method": {"name": "r²SCAN+U (U = 2.7 eV on Mo) supercell, relaxed in a fixed cell", "program": "dft", "known_error": ""}, "notes": ["Only the neutral defect was calculated, though in a crystal with a gap a charged one may cost less.", "An element's sites are numbered in the order in which the structure lists them.", "The remaining notes are on the crystal's structure and ground state.", "The gap in r²SCAN+U may be too narrow, but a U on Mo or W can also open a gap in a crystal that is really a metal.", "r²SCAN+U can choose the wrong magnetic order, or give one to a crystal that really has none.", "A U can give moments to a compound with one d electron that really has none, as it does the metal SrVO₃, and VO₂, whose ions really pair."], "caution": "Some of these results are doubtful; see the notes after them.", "values": {"formation_energy_with_its_atom_put_in_its_element_eV": null, "element_as": null, "change_of_net_moment_muB": null}, "structure": {"cell": {"a": 7.177, "b": 9.969, "c": 7.013}, "sites": [["Sc", "4a", 0.0437, 0, 0], ["Sc", "8c", 0.2298, 0.2653, 0.7571], ["Mo", "4a", 0.5055, 0, 0], ["O", "4b", 0, 0.1299, 0.25], ["O", "4b", 0, 0.5872, 0.25], ["O", "4b", 0, 0.8596, 0.25], ["O", "8c", 0.188, 0.3685, 0.0436], ["O", "8c", 0.2114, 0.3763, 0.4702]], "relaxed_in": "r²SCAN+U (U = 2.7 eV on Mo)", "starting_structure": "a calculated one from the Alexandria database"}, "ground_state": {"method": "r²SCAN+U", "program": "dft", "energy_above_hull_meV_per_atom": 78, "magnetic_order": "ferromagnetic", "kind_of_order_is_decided_in_this_method": false}, "notes_on_the_results": {"notes": ["Those differ slightly, which adds to the error of any difference between the runs, and can by itself fail a check.", "Its energy isn't settled. Of the 40 atoms over 5.0 Å away, it moves 2 by more than the 0.5 Å that is allowed. The largest such move is O's 0.71 Å, so the supercell may be too small for it, or the crystal unstable. The crystal itself has a lower form, into which the defect lets it relax. With the atom put back, the supercell of 88 atoms relaxes to 9 meV per atom under the crystal, or 0.75 eV in all. There O has moved furthest, by 1.73 Å, and to within 0.1 Å the space group is P1. It changes how the orbitals are filled over 5.0 Å away, so the supercell has left the crystal's state. In a supercell of 88 atoms that repeats every 10.0 Å, the calculation gave 8.25 eV for the vacancy on Sc2, against hcp Sc (space group P6_3/mmc, ferromagnetic in r²SCAN, unlike the real metal; the moments lower that metal by about 40 meV per Sc atom). The vacancy is set against the supercell relaxed without it, which lies 0.75 eV under the undistorted crystal. The cell's net moment changed by −3.00 μB. A lone vacancy's energy in this crystal may be very different, so nothing here counts as a value. A learned potential (PET-OMat) finds the crystal itself ready to distort, as DFT does, so DFT started from the undistorted crystal. There was no general search for other minima, and one may be lower. Four further starting structures for DFT, on one of the sites, had a new bond between two of the vacancy's anions, or one anion moved into the empty site. One of the second kind gave the lowest form. Its lead over the other forms may include the crystal's own gain. Such a starting structure might lower another site too.", "The remaining notes are on the crystal's structure and ground state.", "The magnetic order is undecided, since the lowest states are too close to rank with confidence.", "The gap depends on the order: in r²SCAN+U and on the same k-points, another state, with opposed spins and no net moment, has a gap that is 0.27 eV wider."]}, "run_times": {"this_property": ["The learned potential PET-OMat, relaxations of a supercell with a vacancy (87 atoms, 2 defect positions): 2.2 min on 16 vCPUs (AMD EPYC).", "r²SCAN+U relaxation in a fixed cell, 19 runs (87 atoms, 9 k-points, spin-polarised): from 4.4 min (14 steps) to 31 min (32 steps) on 16 vCPUs, summing to 3.8 h.", "r²SCAN+U relaxation in a fixed cell (87 atoms, 9 k-points, spin-polarised, 38 steps): 29 s on one H100 GPU.", "r²SCAN+U single point, 3 runs (spin-polarised): from 13 s (22 atoms, 36 k-points) to 8.3 min (88 atoms, 16 k-points) on 4 vCPUs, summing to 9.3 min.", "r²SCAN+U single point, 2 runs (87 atoms, 16 k-points, spin-polarised): 89 to 90 s each on 16 vCPUs (AMD EPYC).", "r²SCAN+U relaxation in a fixed cell, with its SCF unconverged, 2 runs (9 k-points, spin-polarised): 11 min (87 atoms) and 12 min (88 atoms) on 16 vCPUs (AMD EPYC).", "r²SCAN+U relaxation in a fixed cell (87 atoms, 9 k-points, spin-polarised, 35 steps): 3.4 h on 32 vCPUs (AMD EPYC).", "r²SCAN+U relaxation in a fixed cell (88 atoms, 9 k-points, spin-polarised, 29 steps): 5.8 h on 16 vCPUs (AMD EPYC).", "Together these used 269 vCPU-hours and 29 s of an H100.", "Its runs, timed or not, include those on the perfect crystal, but not any shared ones behind its element's energy."]}}